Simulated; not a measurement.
{"formula": "(NH4)4(UO2)2(C2O4)3(SCN)2·2H2O", "space_group": "P-1", "property": "orbital make-up of the electronic states", "method": {"name": "r²SCAN+rVV10, with Löwdin's projections of the states", "program": "our DFT code", "known_error": "In our tests on 61 crystals, our DFT code and VASP agreed within 0.05 eV on a centre and 1 point on a share nine times in ten, but another choice of orbitals often changes a share by 10 to 60% of itself, and typically moves a centre by 0.1 eV, or by 0.3 for an early metal's d and 0.7 for a metal's p."}, "notes": ["Our DFT code projects the states on free atoms' orbitals, made orthogonal by Löwdin's method, and our own script averages over energy, so counts and shares are approximate.", "A shell's centre is the mean energy of the middle 80% of its filled states, over all its element's atoms, and its marks are the means around their 10% and 90% points. Its count includes its share of the bonds, so a formally empty shell has one too.", "Energies are from the valence-band top, and states are counted down to −12 eV. A shell may have gaps between its marks, so its centre is a mean and needn't be a level. Weight in a distant band can pull a mark far out, and the centre too.", "In reality the 5f states of U are much changed by spin–orbit coupling and by correlation, which are left out, so their figures are only a rough guide.", "The shares of the highest filled and the lowest empty state are means over any states that are degenerate with them. Those within 0.3 eV can differ, since a flatter band nearby can outweigh that state.", "The rest of the states lies in shells that aren't named, such as most elements' outer s, or in no orbital, as between the atoms. Most metals' empty p shells aren't projected on, so their neighbours' counts and shares take in part of that weight.", "The d shell of U is wide enough to take in part of the neighbours' states, so its weight in the filled states can be too high.", "The remaining notes are on the crystal's structure and ground state.", "With spin–orbit coupling a gap in r²SCAN+rVV10 is usually too narrow, so it needn't be nearer the real one than the gap without."], "caution": "Some of these results are doubtful; see the notes after them.", "structure": {"cell": {"a": 7.678, "b": 8.705, "c": 9.219, "alpha": 71.41, "beta": 92.57, "gamma": 90.87}, "sites": [["U", "2i", 0.2032, 0.2686, 0.3772], ["C", "2i", 0.0625, 0.6076, 0.1312], ["C", "2i", 0.1584, 0.7828, 0.3827], ["C", "2i", 0.2349, 0.5753, 0.0649], ["C", "2i", 0.4462, 0.9566, 0.5693], ["O", "2i", 0.0196, 0.4938, 0.2506], ["O", "2i", 0.0209, 0.2667, 0.9316], ["O", "2i", 0.0951, 0.1516, 0.2739], ["O", "2i", 0.2867, 0.6741, 0.9463], ["O", "2i", 0.3214, 0.3865, 0.4758], ["O", "2i", 0.3089, 0.4427, 0.143], ["O", "2i", 0.3014, 0.0199, 0.5757], ["O", "2i", 0.3982, 0.2093, 0.9793], ["O", "2i", 0.4903, 0.1693, 0.3367], ["N", "2i", 0.0295, 0.7662, 0.4519], ["N", "2i", 0.1757, 0.9975, 0.8689], ["N", "2i", 0.3445, 0.5031, 0.7303], ["H", "2i", 0.1009, 0.0986, 0.853], ["H", "2i", 0.1105, 0.8932, 0.9284], ["H", "2i", 0.2078, 0.9879, 0.7648], ["H", "2i", 0.2111, 0.5072, 0.7098], ["H", "2i", 0.2866, 1.0117, 0.9293], ["H", "2i", 0.2983, 0.2257, 0.0331], ["H", "2i", 0.3748, 0.3931, 0.813], ["H", "2i", 0.3804, 0.5946, 0.773], ["H", "2i", 0.4066, 0.5126, 0.6323], ["H", "2i", 0.5018, 0.7563, 0.969], ["S", "2i", 0.3316, 0.8061, 0.287]], "relaxed_in": "r²SCAN+rVV10", "starting_structure": "a calculated one from the Materials Project"}, "values": {"filled_shells": {"U 6d": {"electrons_per_atom": 1.7, "centre_eV": -4.24, "lower_mark_eV": -7.4, "upper_mark_eV": -2.4}, "U 5f": {"electrons_per_atom": 2.6, "centre_eV": -2.27, "lower_mark_eV": -4.1, "upper_mark_eV": -1.1}, "C 2p": {"electrons_per_atom": 1.9, "centre_eV": -5.72, "lower_mark_eV": -10.7, "upper_mark_eV": -2.8}, "O 2p": {"electrons_per_atom": 4.6, "centre_eV": -3.54, "lower_mark_eV": -7.4, "upper_mark_eV": -1.2}, "N 2p": {"electrons_per_atom": 4.0, "centre_eV": -6.37, "lower_mark_eV": -8.0, "upper_mark_eV": -1.7}, "H 1s": {"electrons_per_atom": 0.4, "centre_eV": -7.65, "lower_mark_eV": -8.2, "upper_mark_eV": -6.3}, "S 3p": {"electrons_per_atom": 4.2, "centre_eV": -1.42, "lower_mark_eV": -5.3, "upper_mark_eV": 0.0}}, "shares_within_0.3_eV_of_the_valence_band_top_percent": {"S 3p": 64, "N 2p": 25, "O 2p": 6, "U 5f": 3, "U 6d": 1, "C 2p": 1, "the rest": 1}, "shares_within_0.3_eV_of_the_conduction_band_bottom_percent": {"U 5f": 93, "O 2p": 3, "C 2p": 1, "S 3p": 1, "U 6d": 1, "the rest": 1}, "shares_of_the_highest_filled_state_percent": {"S 3p": 64, "N 2p": 24, "O 2p": 6, "U 5f": 3, "C 2p": 1, "the rest": 1}, "shares_of_the_lowest_empty_state_percent": {"U 5f": 98, "C 2p": 1}}, "ground_state": {"method": "r²SCAN+rVV10", "program": "our DFT code", "energy_above_hull_meV_per_atom": 74, "magnetic_order": "none"}, "notes_on_the_results": {"notes": ["What a shell has below the lowest energy that is counted, as in the 2s bands of N, O and F, is left out, so its count can be short. That limit may run through a band here, so the marks and centres of C 2p may depend on it.", "The remaining notes are on the crystal's structure and ground state.", "In our tests on crystals of molecules, so narrow a gap in r²SCAN+rVV10 was typically 25 to 40% narrower than HSE06's, which may itself be too narrow."]}, "run_times": {"this_property": ["Our DFT code, r²SCAN+rVV10 single point with density of states (56 atoms, 36 k-points, 392-point k-mesh for the density of states): 4.7 min on 16 vCPUs (Intel Xeon)."]}}